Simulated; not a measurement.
{"formula": "NaSrMg2F7", "space_group": "Imma", "property": "Bader charges", "method": {"name": "r²SCAN, with Bader's analysis of the density", "program": "our DFT code", "known_error": "In our tests on over 100 crystals, our DFT code's and VASP's mean charges of an element differed by 0.01 e in the median, and by about 0.3 e at most, in perchlorates, where our DFT code's match a calculation with all the electrons."}, "notes": ["A Bader charge is not an oxidation state: in a salt it's usually smaller, and in an alloy it also counts how the atoms share the space.", "Our own script averages the atoms' charges, and gives any maximum of the density on a bond between two like atoms of a non-metal or metalloid to those atoms.", "The remaining notes are on the crystal's structure and ground state.", "The gap of a halide in r²SCAN is typically 25 to 35% too narrow, by our tests."], "structure": {"cell": {"a": 7.259, "b": 7.498, "c": 10.353}, "sites": [["Na", "4c", 0.25, 0.25, 0.25], ["Sr", "4a", 0, 0, 0], ["Mg", "4b", 0, 0, 0.5], ["Mg", "4d", 0.25, 0.25, 0.75], ["F", "4e", 0, 0.25, 0.135], ["F", "4e", 0, 0.25, 0.4316], ["F", "4e", 0, 0.25, 0.8286], ["F", "16j", 0.2021, 0.0556, 0.624]], "relaxed_in": "r²SCAN", "starting_structure": "a calculated one from the Materials Project"}, "values": {"mean_charges_e": {"Na": 0.91, "Sr": 1.72, "Mg": 1.79, "F": -0.89}, "mean_basin_volumes_Å3": {"Na": 8.6, "Sr": 16.1, "Mg": 4.5, "F": 15.3}}, "ground_state": {"method": "r²SCAN", "program": "our DFT code", "energy_above_hull_meV_per_atom": 17, "magnetic_order": "none"}, "run_times": {"this_property": ["Our DFT code, r²SCAN single point with Bader charges (22 atoms, 5×5×5 k-mesh): 24 s on 4 vCPUs (Intel Xeon)."]}}